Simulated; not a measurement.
{"formula": "NaGdFeH6", "space_group": "F-43m", "property": "Bader charges", "method": {"name": "r²SCAN, with Bader's analysis of the density", "program": "our DFT code", "known_error": "In our tests on over 100 crystals, our DFT code's and VASP's mean charges of an element differed by 0.01 e in the median, and by about 0.3 e at most, in perchlorates, where our DFT code's match a calculation with all the electrons."}, "notes": ["A Bader charge is not an oxidation state: in a salt it's usually smaller, and in an alloy it also counts how the atoms share the space.", "Our own script averages the atoms' charges, and gives any maximum of the density on a bond between two like atoms of a non-metal or metalloid to those atoms.", "The remaining notes are on the crystal's structure and ground state.", "The gap in r²SCAN is typically 20 to 30% too narrow, by our tests.", "r²SCAN can choose the wrong magnetic order, or give one to a crystal that really has none."], "values": {"mean_charges_e": {"Na": 0.83, "Gd": 1.88, "Fe": 0.36, "H": -0.51}, "mean_basin_volumes_Å3": {"Na": 7.9, "Gd": 16.3, "Fe": 10.8, "H": 7.5}}, "structure": {"cell": {"a": 6.843}, "sites": [["Na", "4a", 0, 0, 0], ["Gd", "4b", 0.5, 0.5, 0.5], ["Fe", "4c", 0.25, 0.25, 0.25], ["H", "24g", 0.0184, 0.25, 0.25]], "relaxed_in": "r²SCAN", "starting_structure": "a calculated one, made by putting other elements into a structure from the Materials Project or the Crystallography Open Database and relaxing it with the learned potential PET-OMat"}, "ground_state": {"method": "r²SCAN", "program": "our DFT code", "energy_above_hull_meV_per_atom": 0, "magnetic_order": "ferromagnetic"}, "run_times": {"this_property": ["Our DFT code, r²SCAN single point with Bader charges (9 atoms, 8×8×8 k-mesh, spin-polarised): 17 s on 4 vCPUs (Intel Xeon)."]}}